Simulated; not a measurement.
{"kind": "the pinning of a ferroelectric domain wall by a point defect", "material": "GaN", "phase": "wurtzite (P6₃mc), whose non-polar parent has flat hexagonal layers. That phase is assumed, and needn't be the stable one, nor switch in practice", "condition": "on its own relaxed lattice", "wall": "180° wall on (10-10), the zigzag inversion boundary IDB*", "defect": "Yb in place of Ga, neutral", "site": "at (0.333, 0.667, 0) of the non-polar parent's cell", "method": "Plane-wave PAW DFT at 0 K, with no applied field and no zero-point energy, in our DFT code, whose builds are named with the runs below. The main method is r²SCAN+rVV10, on whose forces the structures were relaxed. The periodic cell has 216 sites and two walls, and is 25 Å long. Its vectors are held at the clean cell's, midway through a step. The defect repeats every 9.5 Å along the wall, one to 99 Å², and every energy is for that area. One wall was put at 4 places, 2.8 Å apart. At each, the defect began on its own site, wherever the switching had carried that, and its diffusion wasn't searched. Deep in a domain the defect lies 7.3 Å or more from either wall. Each time DFT relaxed it, the learned potential PET-MAD then relaxed 11 shaken copies, and DFT tried the lowest other forms that it found, and those from the wall's other places, if any. A wall's stated distance leaves out any slide or lean of under a fifth of a step. At its lowest place, the host's moves and any empty site count from a clean cell whose wall lies only about there, which can shift them by 0.1 Å or more. A climbing elastic band joins each place to the next. It began on the clean wall's path, and on another too where PET-MAD found a lower one from other orders of the moving rows. The wall was held flat, so that all the rows of atoms in one plane reverse together, and PET-MAD proposed the band's steps. A wall that moves row by row meets lower barriers. The values in r²SCAN, PBEsol, LDA and HSE06 are single points on the main method's structures, stretched to each one's own lattice, which tend to agree better than separate relaxations would. Our DFT code's energies are on a shifted 2×2×1 k-mesh, at a cutoff of 540 eV (510 in HSE06). Its search for lower electronic states was on for each of those points, which were closed shells, without spin. Yb's 4f shell is held in the core, as in a 3+ ion.", "numerical_checks": "For 55 cases in AlN, GaN and ZnO, a cell of 1.5 or 2 times the area, with longer columns, changed 54 bindings by 0.012 eV on average (7% of their mean size, and 0.15 eV at most, though some under 0.04 eV rose by half or more), and one by 0.22 eV, or 46% (GaN's N vacancy with a charge of +3, which took another form in the wider cell). But the barrier through the defect, less the clean wall's, fell in 46 of the 47 that have one, on average by about 100% of its mean size, and in nine enough to change its sign. For three defects in PbTiO₃, at 2.25 times the area, those two changes were 27% and 87%. For six at HfO₂'s Pbca wall, at twice the area, they were 7% and 104%, and for a charged vacancy the second changed sign. At another of HfO₂'s (010) walls three bindings fell by 8 to 38%, most for a charged vacancy that had held the wall partway through a step. So barriers, and such bindings, hold only for the cell that is named. Other walls of fluorites, and the niobates, hadn't been compared so. In 16 cases VASP's bindings on the same structures differed by 4% on average. Three times as many shaken copies changed none of 15 defects in AlN, HfO₂ and PbTiO₃ by over 1 meV, but shakes can miss a lower form altogether. Only fluorites can have had such starts, and the method says if they did. ", "series": ["The 180° wall on (10-10), the zigzag inversion boundary IDB*, in GaN, on its own relaxed lattice, with a defect at (0.333, 0.667, 0) of the non-polar parent's cell, in a supercell of 216 sites, changing the defect"], "lab_check": "No measured barrier or binding energy was found, nor any directly measured wall energy, so those are unchecked. The main method met five of six marks on walls' structure and gap, which were set beforehand. At GaN's (10-10) wall one domain's Ga layers lie 7.5 pm along c from the other's N layers, against a measured 8 ± 1 (7% less), and the wall expands by 4.7 pm, against 0 ± 4, which is the miss (1.7% of the planes' spacing; Labat et al., doi:10.1021/acsnano.5b03857). That plane is lower than (11-20), as is seen. The gap there is unchanged within 0.4%, where luminescence suggests a fall of 0.55% (arXiv:1607.04036). That met its mark only barely, so small changes of a gap shouldn't be trusted. In GaN with 31% Sc, the steps between facing columns are 2% larger for the metals, and 15% smaller for N, than those imaged in a film that its authors modelled at that share (arXiv:2312.08645).", "frame": "The wall lies in the xy plane, with the domain A above it and B below, and a step moves it upwards, so that B grows. From the non-polar parent, A's cations are shifted against its anions towards +x, and B's towards −x, and at a 90° wall both towards +z as well. A row is a line of atoms along x.", "meanings": "The binding energy is how far the lowest of the wall's places lies below the defect deep in the domain that it prefers. It's about zero or negative for a defect that repels the wall. The highest climb is the largest rise from any place to a later one as the wall passes, where steps beyond those calculated are taken to have the clean barrier.", "binding_energy_eV": {"r²SCAN+rVV10": 0.112, "r²SCAN": 0.1, "PBEsol": 0.106, "LDA": 0.123, "HSE06": 0.105}, "energy_deep_in_B_less_that_deep_in_A_eV": {"r²SCAN+rVV10": 0.0, "r²SCAN": 0.0, "PBEsol": 0.0, "LDA": 0.0, "HSE06": 0.0}, "clean_wall's_barrier_eV": {"r²SCAN+rVV10": 3.439, "r²SCAN": 3.418, "PBEsol": 3.305, "LDA": 3.459, "HSE06": 3.425}, "barrier_of_the_step_through_the_defect_upwards_and_downwards_eV": {"r²SCAN+rVV10": [3.532, 3.355], "r²SCAN": [3.515, 3.353], "PBEsol": [3.365, 3.203], "LDA": [3.518, 3.334], "HSE06": [3.541, 3.371]}, "highest_climb_to_pass_the_defect_upwards_and_downwards_eV": {"r²SCAN+rVV10": [3.571, 3.552], "r²SCAN": [3.537, 3.519], "PBEsol": [3.429, 3.411], "LDA": [3.601, 3.582], "HSE06": [3.55, 3.53]}, "agreement": "The methods agree on the sign of the defect's binding energy to the wall, and span 19% of the largest value. The methods disagree on the sign of the barrier of the step through the defect, as the mean of its two directions, less the clean wall's, and span 194% of the largest value. The methods agree on the sign of the highest climb to pass the defect, in the harder direction, less the clean wall's barrier, and span 16% of the largest value.", "as_the_wall_passes": {"states": ["defect deep in A", "wall 3.7 Å below the defect", "top of band 1", "wall 0.9 Å below the defect", "top of band 2", "wall 1.8 Å above the defect", "top of band 3", "wall 4.6 Å above the defect", "defect deep in B"], "energies_eV": {"r²SCAN+rVV10": [0.0, -0.022, 3.429, -0.113, 3.419, 0.064, 3.459, 0.005, 0.0], "r²SCAN": [0.0, -0.023, 3.405, -0.101, 3.415, 0.062, 3.436, 0.005, 0.0], "PBEsol": [0.0, -0.02, 3.289, -0.106, 3.259, 0.056, 3.322, 0.004, 0.0], "LDA": [0.0, -0.021, 3.45, -0.123, 3.395, 0.061, 3.478, 0.005, 0.0], "HSE06": [0.0, -0.021, 3.406, -0.105, 3.436, 0.064, 3.445, 0.005, 0.0]}}, "in_r²SCAN+rVV10": {"clean_wall_energy_mJ_per_m2": 343, "single_domain": {"lattice_Å": {"a": 3.177, "c": 5.174}, "change_of_polarisation_as_the_wall_passes_by_Berry_phases_µC_per_cm2": 268.4}, "deep_in_A": {"Yb in place of Ga": {"distances_to_the_nearest_counter_ions_Å": [2.14, 2.14, 2.15, 2.16, 3.11], "Bader_charge": 1.93}, "furthest_move_of_a_host_atom": "N, by 0.23 Å"}, "deep_in_B": {"Yb in place of Ga": {"distances_to_the_nearest_counter_ions_Å": [2.14, 2.14, 2.15, 2.16, 3.12], "Bader_charge": 1.93}, "furthest_move_of_a_host_atom": "N, by 0.23 Å"}, "at_the_lowest_of_the_wall's_places": {"Yb in place of Ga": {"distances_to_the_nearest_counter_ions_Å": [2.13, 2.13, 2.14, 2.22, 2.9], "Bader_charge": 1.94}, "furthest_move_of_a_host_atom": "N, by 0.25 Å"}}, "from_the_last_filled_level_to_the_first_empty_one_on_the_k-mesh_deep_in_A_deep_in_B_and_at_the_lowest_place_eV": {"r²SCAN+rVV10": [3.3, 3.3, 3.28], "HSE06": [4.13, 4.13, 4.12], "with_the_walls_and_no_defect": {"r²SCAN+rVV10": 3.28, "HSE06": 4.11}}, "structure_in_r²SCAN+rVV10": {"about": "The atoms within 3.9 Å of the defect at the lowest of the wall's places, in Å from it.", "atoms": ["Yb 0.000 0.000 0.000", "N -0.506 1.774 1.064", "N -0.506 -1.775 1.064", "N 0.160 0.000 -2.138", "N 2.223 0.000 -0.002", "Ga 2.114 0.000 -1.944", "N -2.900 0.000 0.040", "Ga -2.418 1.650 0.974", "Ga -2.418 -1.650 0.974", "Ga 0.194 3.213 0.059", "Ga 0.194 -3.213 0.058", "Ga 0.207 1.626 2.829", "Ga 0.207 -1.626 2.829", "Ga -0.498 -1.617 -2.866", "Ga -0.498 1.617 -2.866", "Ga 2.803 -1.582 0.913", "Ga 2.803 1.582 0.913", "Ga -3.049 0.000 -1.922", "N 0.126 -3.169 -1.899", "N 0.126 3.169 -1.899", "N -0.435 0.000 3.694", "N 2.175 3.177 0.035", "N 2.175 -3.177 0.035", "N 2.157 1.590 2.765", "N 2.157 -1.591 2.765"]}, "run_times": ["r²SCAN+rVV10 relaxation of the unit cell in our DFT code, with starts or steps proposed by the learned potential PET-MAD, and its Berry phases (4 atoms): 25 s on 8 vCPUs (AMD EPYC).", "r²SCAN+rVV10 relaxations and elastic bands of a clean wall in our DFT code, with starts or steps proposed by the learned potential PET-MAD (36 atoms): 317 s on 8 vCPUs (AMD EPYC).", "r²SCAN+rVV10 single points in our DFT code, with a search for lower electronic states (36 atoms): 57 s on 8 vCPUs (AMD EPYC).", "r²SCAN+rVV10 relaxations and elastic bands of the clean wall in the defect's cell, in our DFT code, with starts or steps proposed by the learned potential PET-MAD (216 atoms): 1,372 s on 32 vCPUs (AMD EPYC).", "r²SCAN+rVV10 relaxations of the defect with the wall at one place, in our DFT code, with starts or steps proposed by the learned potential PET-MAD, 6 runs (216 atoms): 141 to 377 s each on 16 vCPUs (AMD EPYC).", "r²SCAN+rVV10 relaxations in our DFT code, where the defect's forms at the wall's places differed, from each other's: 7 s on 16 vCPUs (AMD EPYC).", "r²SCAN+rVV10 elastic bands of one step of the wall, in our DFT code, with starts or steps proposed by the learned potential PET-MAD, 3 runs (216 atoms): 986 to 1,405 s each on 16 vCPUs (AMD EPYC).", "r²SCAN+rVV10 single points in our DFT code, with a search for lower electronic states, 2 runs (216 atoms): 288 to 1,016 s each on 16 vCPUs (AMD EPYC).", "r²SCAN relaxation of the unit cell in our DFT code, with starts or steps proposed by the learned potential PET-MAD, and its Berry phases (4 atoms): 25 s on 8 vCPUs (AMD EPYC).", "r²SCAN single points in our DFT code, with a search for lower electronic states, 2 runs (216 atoms): 179 to 943 s each on 16 vCPUs (AMD EPYC).", "PBEsol relaxation of the unit cell in our DFT code, with starts or steps proposed by the learned potential PET-MAD, and its Berry phases (4 atoms): 22 s on 8 vCPUs (AMD EPYC).", "PBEsol single points in our DFT code, with a search for lower electronic states, 2 runs (216 atoms): 154 to 1,154 s each on 16 vCPUs (AMD EPYC).", "LDA relaxation of the unit cell in our DFT code, with starts or steps proposed by the learned potential PET-MAD, and its Berry phases (4 atoms): 28 s on 8 vCPUs (AMD EPYC).", "LDA single points in our DFT code, with a search for lower electronic states, 2 runs (216 atoms): 149 to 918 s each on 16 vCPUs (AMD EPYC).", "HSE06 relaxation of the unit cell in our DFT code, with starts or steps proposed by the learned potential PET-MAD (4 atoms): 28 s on 8 vCPUs (AMD EPYC).", "HSE06 single points in our DFT code, with a search for lower electronic states, 2 runs (216 atoms): 109 to 198 s each on one H200."]}